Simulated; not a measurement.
{"formula": "KBeF3", "space_group": "P2_12_12_1", "property": "lattice thermal conductivity", "of": {"temperature_K": 300}, "method": {"name": "the phonons' Boltzmann equation with three-phonon, four-phonon and isotope scattering, and wave-like tunnelling between branches, on forces from r²SCAN", "program": "The DFT code, phono3py 4.13 and FourPhonon 1.3, with our own scripts for the force constants", "known_error": "In our tests near 300 K, some in PBEsol, crystals that were too anharmonic for this method or had imaginary modes came out at 0.3 to 4 times the measured value."}, "notes": ["The crystal is taken as perfectly ordered, and any mixing of its elements on one kind of site, as in a solid solution, would usually lower the conductivity, and greatly if their masses differ widely.", "An element's sites are numbered in the order in which the structure lists them.", "Wavevectors q are in the reciprocal axes of the conventional cell.", "The remaining notes are on the crystal's structure and ground state.", "The gap of a halide in r²SCAN is typically 25 to 35% too narrow, by our tests."], "caution": "Some of these results are doubtful; see the notes after them.", "structure": {"cell": {"a": 4.463, "b": 5.442, "c": 11.956}, "sites": [["K", "4a", 0.2252, 0.1843, 0.3593], ["Be", "4a", 0.1607, 0.7976, 0.5711], ["F", "4a", 0.1892, 0.2834, 0.9558], ["F", "4a", 0.2318, 0.6146, 0.6621], ["F", "4a", 0.2346, 0.0641, 0.5939]], "relaxed_in": "r²SCAN", "starting_structure": "a calculated one from the Materials Project"}, "values": {"conductivity_W_per_m_K": null}, "ground_state": {"method": "r²SCAN", "program": "dft", "energy_above_hull_meV_per_atom": 0, "magnetic_order": "none"}, "notes_on_the_results": {"notes": ["The conductivity isn't settled, since at 300 K the calculated widths of its phonons are on average 16.5% of their frequencies, counting none as over 100%, and we trust this perturbation theory only up to 8%. Without four-phonon scattering, whose calculated rates are unsure once they are so high, the mean width would be 8.3%. The fitted force constants give no imaginary phonon.", "The solution itself came to 0.93 W/(m K), as a mean over directions. That and the figures below may be far off, and count as no values. In our tests, crystals that were too anharmonic mostly came out at 0.4 to 0.9 times their measured conductivities, but CuI at 4 times. The force constants were fitted to the forces in 70 randomly displaced supercells, with Born charges found by perturbation theory with r²SCAN.", "By direction, the solution came to 1.75 W/(m K) along a, 0.53 along b and 0.51 along c.", "The heat capacity is 2.20 MJ/(m³ K). In displacements as large as classical thermal motion's, the cubic forces are 20% of the harmonic ones. The strongest bonds set that figure, which says little of a loosely held atom. Over all the modes, most of which carry little heat, the phonons' widths are on average 16.5% of their frequencies, and would be 8.3% without four-phonon scattering. Four-phonon collisions make 33% of the scattering of those that carry the heat.", "Half of the heat is carried by phonons below 375 cm⁻¹, and nine tenths below 550, in a spectrum that reaches 1028 and whose widest gap runs from 737 to 798. Half is carried by free paths of over 1.7 nm, in modes that hold 4.9% of the heat capacity. Half is carried by phonons that are faster than 2.3 km/s, and half by those that live longer than 0.68 ps. These medians follow whichever modes still carry the heat, so more scattering can raise them. Those figures are of the mean over directions. In the worst one, half of the heat is carried by modes that hold 0.27% of the heat capacity, and the carriers' velocities have a median component that way of 1.4 km/s, and their lifetimes a median of 1.1 ps. In the best, those are 4.4%, 2.4 km/s and 0.68 ps.", "By frequency, in steps of 100 cm⁻¹ from zero, the shares of the heat are 29, 6, 3, 25, 20, 9 and 5%, with 3% above 700. By branch, counted from the lowest at each wavevector, the first 6 carry 10, 6, 3, 3, 2 and 1%, and the other 54 together 74%.", "These are the 8 modes with the largest shares of the heat on this mesh of 297 wavevectors, each with its number of equivalent wavevectors, its frequency, speed and lifetime, and their joint share: branch 1 at q = (1/11, 0, 0), ×2, 14 cm⁻¹, 2.2 km/s, 25 ps, 3.4%; branch 2 at q = (0, 0, 1/3), ×2, 18 cm⁻¹, 1.9 km/s, 11 ps, 1.6%; branch 2 at q = (1/11, 1/9, 0), ×4, 24 cm⁻¹, 2.3 km/s, 5.5 ps, 1.4%; branch 3 at q = (1/11, 0, 0), ×2, 33 cm⁻¹, 4.8 km/s, 2.1 ps, 1.3%; branch 1 at q = (1/11, 1/9, 0), ×4, 19 cm⁻¹, 2.1 km/s, 5.8 ps, 1.2%; branch 1 at q = (0, 0, 1/3), ×2, 17 cm⁻¹, 1.8 km/s, 9.1 ps, 1.2%; branch 4 at q = (1/11, 0, 1/3), ×4, 41 cm⁻¹, 3.2 km/s, 1.9 ps, 1.2%; branch 5 at q = (1/11, 1/9, 1/3), ×8, 53 cm⁻¹, 3.8 km/s, 0.69 ps, 1.0%. The modes nearest Γ also stand for the longer waves that the mesh misses, so their shares, and those of the lowest frequencies, depend on the mesh. The four-phonon rates are sampled at random, so the lifetime and share of a mode that is scattered mostly that way can be far off.", "It would be 42% higher without four-phonon scattering, the same with one isotope of each element, and 1% lower by relaxation times, which treat every collision as resisting the flow. Tunnelling between modes gives 41% of it, or 0.38 W/(m K), which is left out of the shares of the heat above. Our own correction for the longest sound waves, which phono3py's mesh samples poorly, gives 4% of the conductivity. In grains of 100 nm, whose walls scatter every phonon, it is 0.91 W/(m K), or 98% as much. That includes 0.38 W/(m K) of tunnelling, which was calculated again with the walls' scattering added to the modes' widths. Of the heat in those grains, tunnelling aside, half is carried below 375 cm⁻¹ and nine tenths below 562, and the lowest three branches carry 18%. With tunnelling, the conductivity within such a grain is 1.70 W/(m K) along a, 0.52 along b and 0.50 along c. Tunnelling isn't calculated again for the mean values without four-phonon scattering and with one isotope of each element, but is held at 0.38 W/(m K).", "By the fitted force constants, the lowest optical mode at Γ is 33 cm⁻¹, moving the atoms mostly along b, with 55% of its kinetic energy on F (21% on F3 and 17% on F1) and 36% on K; and the lowest mode of the waves that double the cell, at q = (0, 0, 1/2), is 25 cm⁻¹, moving the atoms mostly along b, with 56% of its kinetic energy on F (20% on F1 and 18% on F3) and 35% on K. Under 40 cm⁻¹ the fit can be off by tens of cm⁻¹, and can hide a weak instability. A mode can be low because its atoms are heavy, so these shares needn't show which atom is held most loosely.", "At 300 K its phonons are strongly damped. Heat then also shifts their frequencies, which is left out, and can change the value by a third or more. The widths and the four-phonon share may be too high, and the conductivity too low, since the crystal has stiff bonds, with phonons up to 1028 cm⁻¹, and where such bonds swing, as in a molecular ion, this method can overstate four-phonon scattering.", "A separate calculation of its harmonic spectrum, by frozen waves, found no imaginary mode at its own wavevectors."]}, "run_times": {"this_property": ["Drawing of randomly displaced supercells: 2 s on 4 vCPUs (Intel Xeon).", "r²SCAN single point, 52 runs: from 4 s (80 atoms, 3 k-points) to 20 s (100 atoms, 2 k-points) on 16 vCPUs, summing to 8.0 min.", "r²SCAN single point, 22 runs: from 20 s to 34 s (both of those: 60 atoms, 4 k-points) on 4 vCPUs (Intel Xeon), summing to 9.8 min.", "r²SCAN DFPT permittivity and Born charges with their ground state (20 atoms, 40 k-points, further k-points of its own for the field's response): 26 s on 16 vCPUs (Intel Xeon).", "phono3py and FourPhonon, phonon Boltzmann transport with three-phonon scattering and randomly sampled four-phonon processes, after a fit of force constants to given forces (20 atoms, 297 three-phonon q-points): 6.1 min on 16 vCPUs (AMD EPYC).", "Together these used 4.5 vCPU-hours."]}}